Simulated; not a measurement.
{"formula": "ScCu2", "space_group": "I4/mmm", "property": "relaxed structure and ground state", "method": {"name": "rev-vdW-DF2", "program": "VASP 6.6.1", "in_general": "The crystal is relaxed with density functional theory in VASP, a plane-wave PAW code, using rev-vdW-DF2, a nonlocal van der Waals functional, with spin. DFT starts from a learned potential's guess (PET-MAD or PET-OMat) where that lies near the starting structure, and from the starting structure too where the guess goes far. A few collinear magnetic orders are tried wherever a moment survives, and the relaxation keeps the starting symmetry unless such an order lowers it. All this is at 0 K, for perfectly ordered crystals, without zero-point energy, spin–orbit coupling or a Hubbard U. VASP gives the energies, forces and stresses, and our own optimiser moves the atoms and the cell, with the stress corrected for the finite cutoff."}, "values": {"volume_Å3_per_atom": 14.94, "density_g_per_cm3": 6.37, "formation_energy_eV_per_atom": -0.289, "band_gap_eV": 0.0, "magnetic_order": "none"}, "structure": {"cell": {"a": 3.291, "c": 8.277}, "sites": [["Sc", "2a", 0, 0, 0], ["Cu", "4e", 0, 0, 0.3274]], "relaxed_in": "rev-vdW-DF2", "starting_structure": "a calculated one from the Materials Project", "before_relaxation": {"space_group": "I4/mmm", "cell": {"a": 3.276, "c": 8.326}, "sites": [["Sc", "2a", 0, 0, 0], ["Cu", "4e", 0, 0, 0.3262]]}}, "notes_on_the_results": {"notes": ["Relaxed ScCu₂: space group I4/mmm, 3 atoms in the primitive cell, 14.94 Å³ per atom, 6.37 g/cm³", "Neighbours: Sc has 10 Cu (2 at 2.71 and 8 at 2.73 Å) and 4 Sc at 3.29 Å. Cu has 5 Cu (4 at 2.66 and 1 at 2.86 Å) and 5 Sc (1 at 2.71 and 4 at 2.73 Å).", "Formation energy: −0.289 eV per atom, from hcp Sc (space group P6_3/mmc) and fcc Cu (space group Fm-3m).", "Magnetism: no moments. No lower state came from starting with parallel spins.", "Band gap (rev-vdW-DF2): none, so it is a metal. The density of states at the Fermi level, averaged over about 0.1 eV, is 0.40 per eV per atom."]}, "run_times": {"this_calculation": ["VASP, rev-vdW-DF2 single point, 3 runs (3 atoms, light settings): from 19 s (512 k-points) to 33 s (512 k-points, spin-polarised) on 16 vCPUs (Intel Xeon), summing to 76 s.", "The learned potential PET-OMat, finite-difference Hessian to precondition DFT's relaxation, 2 runs (3 atoms): 9 to 10 s each on 4 vCPUs (Intel Xeon).", "VASP, rev-vdW-DF2 relaxation, 2 runs (3 atoms, 3 steps): 65 s (512 k-points) and 2.5 min (3,087 k-points) on 16 vCPUs (Intel Xeon).", "VASP, rev-vdW-DF2 single point with band energies (3 atoms, 972 k-points, bands at 210 k-points): 44 s on 16 vCPUs (Intel Xeon).", "Together these used 91 vCPU-minutes."]}}